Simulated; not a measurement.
{"formula": "Hf4FeCu", "space_group": "P4/mmm", "property": "magnetic ground state among collinear orders", "method": {"name": "r²SCAN", "program": "dft", "known_error": "On metals of V to Ni other than oxides and halides in our tests, it told rightly whether a magnet has a net moment or is an antiferromagnet in 82 of 96, made strong magnets' net moments 14% too large on average, and gave moments to 13 of 22 that have no magnetic order. Its competing phases and elements may have used any of our builds. Put on one zero, their energies agreed within 0.13 meV per atom in nine of ten, but about one magnetic run in fifty ended in another state."}, "notes": ["The moments are spins alone, and a site's is that within a sphere whose radius is about 0.4 of its atom's shortest bond.", "A label such as Hf1 counts that element's sites, in the structure's order.", "The values with spin–orbit coupling rest on a further run, with no atom moved and the spins started along c. All the others leave it out.", "r²SCAN puts the magnetic metals Cr, Fe and Co too low in energy beside many of their compounds, so one that has been made can seem unstable, most of all where that element is among its competing phases.", "Plain r²SCAN's moments in the antiferromagnetic metals that we tested were about right where the measured ones are large, but 1 to 2 μB too high where those are about 2 μB or less. Plain r²SCAN also gives moments, small or large, to many metals that have no magnetic order."], "caution": "Some of these results are doubtful; see the notes after them.", "structure": {"cell": {"a": 3.179, "c": 10.767}, "sites": [["Hf", "2g", 0, 0, 0.3401], ["Hf", "2h", 0.5, 0.5, 0.144], ["Fe", "1a", 0, 0, 0], ["Cu", "1d", 0.5, 0.5, 0.5]], "relaxed_in": "r²SCAN", "starting_structure": "a calculated one from the Alexandria database"}, "values": {"magnetic_order": "antiferromagnetic", "kind_of_order_is_decided_in_this_method": false, "net_moment_μB_per_formula_unit": 0.0, "site_moments_μB": {"Hf1": [0.03, -0.03], "Hf2": [0.14, -0.14], "Fe": [1.37, -1.37]}, "with_spin_orbit": {"sizes_of_spin_moments_μB": {"Fe": 1.4}}, "without_it_on_the_same_k_points": {"sizes_of_spin_moments_μB": {"Fe": 1.39}}, "list_of_orders": [{"order": "the ground state's order (spins opposed in none of the Fe–Fe pairs at 3.18 Å, none at 4.50 Å and all at 10.77 Å)", "energy_meV_per_magnetic_atom": -1.6}, {"order": "spins opposed in none of the Fe–Fe pairs at 3.18 Å, none at 4.50 Å and half at 10.77 Å", "energy_meV_per_magnetic_atom": -0.9}, {"order": "parallel spins", "energy_meV_per_magnetic_atom": 0}, {"order": "spins opposed in 1/4 of the Fe–Fe pairs at 3.18 Å, half at 4.50 Å and none at 10.77 Å", "energy_meV_per_magnetic_atom": 14.9}, {"order": "spins opposed in all of the Fe–Fe pairs at 3.18 Å, none at 4.50 Å and none at 10.77 Å (0.8 μB on Fe)", "energy_meV_per_magnetic_atom": 67}]}, "ground_state": {"method": "r²SCAN", "program": "dft", "energy_above_hull_meV_per_atom": 70}, "notes_on_the_results": {"notes": ["By their coarse meshes of k-points, the list's energies can be several meV off.", "The magnetic order is undecided, since the lowest states are too close to rank with confidence. One of them has a net moment of 0.9 μB per formula unit, and the values are for another. Spins are parallel out to 10.05 Å, and opposed in all of the Fe–Fe pairs at 10.77 Å and in all at 11.23 Å. The spins form alternating (001) layers, 10.8 Å apart.", "This is the lowest state found from 14 collinear starts. The list's distances and energies, per Fe, are from rougher runs with fewer k-points, on the structure relaxed from parallel spins. With the full k-points, and relaxed only where that promised a gain, this state lies 1.0 meV per Fe below parallel spins. Relaxing this order promised next to no gain, so its structure is the one to which the parallel start relaxed. The list leaves out further states, from +19.3 up."]}}